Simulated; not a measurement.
{"formula": "Sr2Bi2O7", "space_group": "Imma", "property": "point defect", "of": {"defect": "La on Sr's site", "site": ["Sr", "4a", 0, 0, 0]}, "method": {"name": "r²SCAN supercell at one k-point, searched from several starting structures in PBEsol, corrected for its size, and set against HSE06's band edges", "program": "VASP 6.6.1, with our DFT code for the band edges and the permittivity, and pydefect 0.10.1 for the correction"}, "notes": ["Charges from +1 to −1 were calculated, in a supercell of 88 atoms whose images lie 11.1 Å apart. There, at one mean-value k-point, away from Γ, VASP relaxed eleven defect structures with PBEsol, and then, with r²SCAN, the best at each charge that the defect held. A relaxation stops, often at its first step in the second functional, once it is predicted to gain under 4 meV more in the first or 8 meV in the second, and that gain is counted. One that runs out of steps may have up to 50 meV left. The size correction (after Kumagai and Oba) uses a static permittivity of 15 to 24 by axis. Of two sites it is on the one that is lowest at a charge of +1, by 0.18 eV in PBEsol. Its other charges were started only there, and on another site its levels may differ.", "Only the nearest neighbours are listed, so longer bonds may be left out."], "caution": "Some of these results are doubtful; see the notes after them.", "values": {"host_band_gap_eV": 1.67, "stable_charges": [1, 0], "further_charges_may_be_stable": true, "transition_levels": [{"charges": "+1/0", "above_valence_band_eV": 1.66, "below_conduction_band_eV": 0.01, "kind": "shallow donor"}], "formation_energy_with_fermi_level_at_valence_band_top_eV": {"+1": -2.0, "0": -0.35}, "formation_energy_with_fermi_level_in_mid_gap_eV": -1.17, "growth_for_these_energies": {"chemical_potentials_from_elements_at_0_K_eV": {"La": -8.39, "Sr": -5.6}, "in_equilibrium_with": ["solid La₃BiO₇ from Alexandria", "solid La₃Bi₅O₁₂ (structure by analogy)", "solid SrBiO₃ from the Materials Project"]}}, "structure": {"cell": {"a": 7.814, "b": 10.811, "c": 7.892}, "sites": [["Sr", "4a", 0, 0, 0], ["Sr", "4c", 0.25, 0.25, 0.25], ["Bi", "4b", 0, 0, 0.5], ["Bi", "4d", 0.25, 0.25, 0.75], ["O", "4e", 0, 0.25, 0.8526], ["O", "8h", 0, 0.0949, 0.2747], ["O", "16j", 0.2115, 0.1185, 0.5599]], "relaxed_in": "r²SCAN", "starting_structure": "a guess, made by putting other elements into another crystal's structure, and relaxing or resizing it with learned potentials"}, "ground_state": {"method": "r²SCAN", "program": "our DFT code", "energy_above_hull_meV_per_atom": 0, "magnetic_order": "none"}, "notes_on_the_results": {"notes": ["Its formation energy is below zero at every Fermi level, so either the crystal takes up this defect in bulk, or a competing phase that would limit it isn't listed.", "Aligned by the mean electrostatic potential, HSE06's valence-band top lies 0.79 eV below r²SCAN's, and its conduction-band bottom 0.14 eV above r²SCAN's, whose gap is 0.74 eV with the supercell's settings. These values leave out spin–orbit coupling, which widens the ground state's gap by 0.04 eV. Unless it is said below, a deep level stays put while those edges move, so its depth changes by that edge's shift.", "The level (+1/0) is shallow: no deeper state of its electron was found by a search that began in PBEsol, and a hydrogen-like model with a calculated band mass of 0.3 free-electron masses binds it by roughly 0.013 eV.", "At a charge of +1, it has 8 O at 2.32 to 2.75 Å, where Sr had 8 O at 2.40 to 2.94 Å.", "By these energies the crystal can't form from O₂ at 1000 K and 1 bar (−1.10 eV for O), so the growth that needs the least of that gas is taken, whether or not it is the best.", "Where La has a partly filled d or f shell, its levels are less sure, since r²SCAN misplaces such a shell. At a charge of −1 the extra electrons spread widely from each of the search's usual starting structures that settled in PBEsol, whose conduction band lies too low. So four distorted starting structures were relaxed again at a k-point where that band lies 0.67 eV higher. None gave a settled structure with those electrons localised in the gap. A DX centre isn't ruled out.", "The remaining notes are on the crystal's structure and ground state.", "At its size, the gap in r²SCAN is typically 20 to 40% too narrow, by our tests, and can be under half the real one."], "on_the_method": {"known_error": "Twenty donors' levels were 0.15 eV from measured ones on average, but the seven deeper than 0.1 eV were 0.4 off and the worst 1.4; formation energies were 0.5 eV off for Schottky and Frenkel pairs, nearly all in halides, and a like calculation of neutral oxygen vacancies was 0.8 eV off."}}, "run_times": {"this_property": ["Our DFT code, r²SCAN single point (22 atoms, 3×3×3 k-mesh): 12 s on 4 vCPUs (AMD EPYC).", "Our DFT code, HSE06 single point with band energies (22 atoms, 48 k-points, bands at 3 k-points): 16 min on 16 vCPUs (AMD EPYC).", "Our DFT code, r²SCAN single point with band energies (22 atoms, 4×4×4 k-mesh, bands at 4 k-points): 23 s on 4 vCPUs (AMD EPYC).", "Our DFT code, r²SCAN DFPT Γ-point phonons, permittivity and Born charges with their ground state (22 atoms, 4×4×4 k-mesh, further k-points of its own for the field's response): 2.1 min on 16 vCPUs (AMD EPYC).", "pydefect, finite-size charge corrections, 10 runs: 2 to 4 s each on 4 vCPUs (AMD EPYC), summing to 31 s.", "Its runs, timed or not, include those on the perfect crystal, and any on an element, but not those behind its hull of competing phases."]}}